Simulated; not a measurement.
{"formula": "CeMg2Cu9", "space_group": "P6_3/mmc", "property": "magnetic ground state among collinear orders", "method": {"name": "r²SCAN", "program": "dft", "known_error": "On compounds of Ce, Yb and the actinides in our tests, it told rightly whether a magnet has a net moment or is an antiferromagnet in 29 of 41, and gave moments to 30 of 43 that have no magnetic order. Its competing phases and elements may have used any of our builds. Put on one zero, their energies agreed within 0.13 meV per atom in nine of ten, but about one magnetic run in fifty ended in another state."}, "notes": ["The moments are spins alone, and a site's is that within a sphere whose radius is about 0.4 of its atom's shortest bond.", "r²SCAN leaves the 4f electron of trivalent Ce at the Fermi level, which can make an insulator a metal. A partly filled 4f shell has several states in r²SCAN, and a calculation can end in one that is up to 0.1 eV per atom above the lowest.", "r²SCAN can give a metal moments that are too large, or that the real one lacks, and can choose the wrong order.", "The moment on Ce is the spin alone, without the orbital moment, which opposes the spin and is usually larger."], "caution": "Some of these results are doubtful; see the notes after them.", "values": {"magnetic_order": "antiferromagnetic", "kind_of_order_is_decided_in_this_method": false, "net_moment_μB_per_formula_unit": 0.0, "site_moments_μB": {"Ce": [0.85, -0.85]}, "list_of_orders_from_another_structure_or_filling": [{"order": "the ground state's order (spins opposed in 2/3 of the Ce–Ce pairs at 5.00 Å and half at 8.53 Å)", "energy_meV_per_magnetic_atom": -38}, {"order": "spins opposed in 2/3 of the Ce–Ce pairs at 5.00 Å and 1/3 at 8.53 Å", "energy_meV_per_magnetic_atom": -38}, {"order": "spins opposed in 2/3 of the Ce–Ce pairs at 5.00 Å and 2/3 at 8.53 Å", "energy_meV_per_magnetic_atom": -38}, {"order": "spins opposed in none of the Ce–Ce pairs at 5.00 Å and all at 8.53 Å", "energy_meV_per_magnetic_atom": -1.2}, {"order": "parallel spins", "energy_meV_per_magnetic_atom": 0}]}, "structure": {"cell": {"a": 5.003, "c": 16.084}, "sites": [["Ce", "2c", "1/3", "2/3", 0.25], ["Mg", "4f", "1/3", "2/3", 0.0305], ["Cu", "2a", 0, 0, 0], ["Cu", "2b", 0, 0, 0.25], ["Cu", "2d", "1/3", "2/3", 0.75], ["Cu", "12k", 0.1677, 0.3354, 0.6225]], "relaxed_in": "r²SCAN", "starting_structure": "a calculated one from the Materials Project"}, "measured": ["The measured magnetic order is antiferromagnetic, down to 0.5 K, from heat capacity and resistivity, on a polycrystal (Ito et al., arXiv:cond-mat/0402017, 2004).", "A real order can be non-collinear, or repeat over a longer distance than any of the few arrangements that are calculated."], "ground_state": {"method": "r²SCAN", "program": "dft", "energy_above_hull_meV_per_atom": 0}, "notes_on_the_results": {"notes": ["By their coarse meshes of k-points, the list's energies can be several meV off.", "The magnetic order is undecided, since the lowest states are too close to rank with confidence. One of them has a net moment of 1.0 μB per formula unit, and the values are for another. Spins are opposed in 2/3 of the Ce–Ce pairs at 5.00 Å.", "This is the lowest state found from seven collinear starts. The list's distances and energies, per Ce, are from rougher runs with fewer k-points, on the structure to which parallel spins first relaxed. With the two compared states relaxed and with the full k-points, this state lies 2.1 meV per Ce below parallel spins. The list leaves out further states, from +0.8 up.", "Parallel spins gain 43 meV per Ce by a distortion that changes the crystal's symmetry, to which an opposed order led, and the comparison allows for that. Much of that gain may come from another filling of the f orbitals, and not from the atoms' moves.", "The list is from before parallel spins gained 43 meV per Ce, so its differences hold much of that gain, and aren't couplings of the spins."]}}